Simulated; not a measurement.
{"formula": "CaCd2In", "space_group": "Cmcm", "property": "orbital make-up of the electronic states", "method": {"name": "r²SCAN, with Löwdin's projections of the states", "program": "our DFT code", "known_error": "In our tests on 61 crystals, our DFT code and VASP agreed within 0.05 eV on a centre and 1 point on a share nine times in ten, but another choice of orbitals often changes a share by 10 to 60% of itself, and typically moves a centre by 0.1 eV, or by 0.3 for an early metal's d and 0.7 for a metal's p."}, "notes": ["Our DFT code projects the states on free atoms' orbitals, made orthogonal by Löwdin's method, and our own script averages over energy, so counts and shares are approximate.", "A shell's centre is the mean energy of the middle 80% of its filled states, over all its element's atoms, and its marks are the means around their 10% and 90% points. Its count includes its share of the bonds, so a formally empty shell has one too.", "In our tests against measurement (in arXiv:1505.05245 and arXiv:2007.11150), r²SCAN put the d states of Zn and Cd 1.6 to 3.2 eV too high.", "Energies are from the Fermi level, and states are counted down to −17 eV. A shell may have gaps between its marks, so its centre is a mean and needn't be a level. Weight in a distant band can pull a mark far out, and the centre too.", "Densities of states are of both spins, and are converged to about 5%, except beside narrow peaks and in dips. Those at the Fermi level are averaged over about 0.1 eV, so beside a steep edge they take in its tail.", "The rest of the states lies in shells that aren't named, such as most elements' outer s, or in no orbital, as between the atoms. Most metals' empty p shells aren't projected on, so their neighbours' counts and shares take in part of that weight.", "The empty d shell of Ca is projected on for the shares, and not for the counts.", "The d shell of Ca is wide enough to take in part of the neighbours' states, so its weight at the Fermi level can be too high.", "These states are calculated without spin–orbit coupling, which would split In 5p."], "structure": {"cell": {"a": 4.745, "b": 11.26, "c": 7.534}, "sites": [["Ca", "4c", 0, 0.081, 0.25], ["Cd", "8f", 0, 0.3778, 0.0545], ["In", "4c", 0, 0.7887, 0.25]], "relaxed_in": "r²SCAN", "starting_structure": "a calculated one from the Alexandria database"}, "values": {"filled_shells": {"Cd 4d": {"electrons_per_atom": 10.0, "centre_eV": -9.09, "lower_mark_eV": -9.5, "upper_mark_eV": -8.7}, "In 5s": {"electrons_per_atom": 1.6, "centre_eV": -5.44, "lower_mark_eV": -8.5, "upper_mark_eV": -2.1}, "In 5p": {"electrons_per_atom": 3.6, "centre_eV": -2.0, "lower_mark_eV": -5.5, "upper_mark_eV": -0.4}}, "states_at_the_fermi_level_per_eV_per_atom": 0.3, "mean_states_per_eV_per_atom_in_ranges_from_the_fermi_level": {"−1.5 to 0 eV": 0.49, "−0.3 to 0 eV": 0.44, "0 to 0.3 eV": 0.27, "0 to 1.5 eV": 0.29}, "shares_at_the_fermi_level_percent": {"In 5p": 43, "Ca 3d": 29, "In 5s": 2, "Cd 4d": 1, "the rest": 24}, "states_at_the_fermi_level_per_eV_per_atom_of_its_element": {"Ca 3d": 0.36, "Cd 4d": 0.008, "In 5s": 0.025, "In 5p": 0.52}}, "ground_state": {"method": "r²SCAN", "program": "our DFT code", "energy_above_hull_meV_per_atom": 10, "magnetic_order": "none"}, "notes_on_the_results": {"notes": ["Within 1.5 eV of the Fermi level the density of states, per eV and atom and averaged over about 0.1 eV, is highest (0.58) at −0.75 eV. It stays above half of that from −1.58 to +0.03 eV, which reaches beyond those 1.5 eV. Within 1.5 eV of the Fermi level it is lowest (0.18) at +0.55 eV."]}, "run_times": {"this_property": ["Our DFT code, r²SCAN single point with density of states, 2 runs (8 atoms, 320 k-points, 2,025-point k-mesh for the density of states): 30 to 35 s each on 16 vCPUs (Intel Xeon).", "Of these, the runs added for the analysis of the shells (methods run: r²SCAN) used 8.0 vCPU-minutes.", "Of these, the runs added for the analysis of the Fermi level (methods run: r²SCAN) used 9.3 vCPU-minutes.", "A calculation may also rest on runs that weren't added for it."]}}